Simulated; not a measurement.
{"formula": "IrIn2", "space_group": "Fddd", "property": "orbital make-up of the electronic states", "method": {"name": "r²SCAN, with Löwdin's projections of the states", "program": "our DFT code", "known_error": "In our tests on 61 crystals, our DFT code and VASP agreed within 0.05 eV on a centre and 1 point on a share nine times in ten, but another choice of orbitals often changes a share by 10 to 60% of itself, and typically moves a centre by 0.1 eV, or by 0.3 for an early metal's d and 0.7 for a metal's p."}, "notes": ["Our DFT code projects the states on free atoms' orbitals, made orthogonal by Löwdin's method, and our own script averages over energy, so counts and shares are approximate.", "A shell's centre is the mean energy of the middle 80% of its filled states, over all its element's atoms, and its marks are the means around their 10% and 90% points. Its count includes its share of the bonds, so a formally empty shell has one too.", "Energies are from the Fermi level, and states are counted down to −12 eV, or −17 for In 5s and In 5p. A shell may have gaps between its marks, so its centre is a mean and needn't be a level. Weight in a distant band can pull a mark far out, and the centre too.", "Densities of states are of both spins, and are converged to about 5%, except beside narrow peaks and in dips. Those at the Fermi level are averaged over about 0.1 eV, so beside a steep edge they take in its tail.", "The rest of the states lies in shells that aren't named, such as most elements' outer s, or in no orbital, as between the atoms. Most metals' empty p shells aren't projected on, so their neighbours' counts and shares take in part of that weight.", "These states are calculated without spin–orbit coupling, which would split In 5p and Ir 5d.", "The remaining notes are on the crystal's structure and ground state.", "A real form can lie above another if it is made at high pressure or temperature. DFT can also misrank two forms, as r²SCAN puts rutile above anatase, and hcp Co above bcc."], "structure": {"origin_choice": 2, "cell": {"a": 5.356, "b": 9.92, "c": 18.046}, "sites": [["Ir", "16g", 0.125, 0.125, 0.256], ["In", "16f", 0.125, 0.2793, 0.125], ["In", "16g", 0.125, 0.125, 0.5388]], "relaxed_in": "r²SCAN", "starting_structure": "a calculated one from the Materials Project"}, "values": {"filled_shells": {"Ir 5d": {"electrons_per_atom": 8.1, "centre_eV": -2.56, "lower_mark_eV": -4.8, "upper_mark_eV": -0.7}, "In 5s": {"electrons_per_atom": 1.1, "centre_eV": -5.73, "lower_mark_eV": -9.0, "upper_mark_eV": -1.9}, "In 5p": {"electrons_per_atom": 1.9, "centre_eV": -3.79, "lower_mark_eV": -8.0, "upper_mark_eV": -0.6}}, "states_at_the_fermi_level_per_eV_per_atom": 0.49, "mean_states_per_eV_per_atom_in_ranges_from_the_fermi_level": {"−1.5 to 0 eV": 0.68, "−0.3 to 0 eV": 0.6, "0 to 0.3 eV": 0.42, "0 to 1.5 eV": 0.34}, "shares_at_the_fermi_level_percent": {"In 5p": 42, "Ir 5d": 41, "In 5s": 12, "the rest": 5}, "states_at_the_fermi_level_per_eV_per_atom_of_its_element": {"Ir 5d": 0.6, "In 5s": 0.092, "In 5p": 0.31}}, "ground_state": {"method": "r²SCAN", "program": "our DFT code", "energy_above_hull_meV_per_atom": 29, "magnetic_order": "none"}, "notes_on_the_results": {"notes": ["Within 1.5 eV of the Fermi level the density of states, per eV and atom and averaged over about 0.1 eV, is highest (1.16) at −0.80 eV. It stays above half of that from −1.18 to −0.38 eV. Within 1.5 eV of the Fermi level it is lowest (0.29) at the upper end of that range.", "The remaining notes are on the crystal's structure and ground state.", "The crystal lies 29 meV per atom above another structure of this formula, one from Alexandria in space group Fm-3m."]}, "run_times": {"this_property": ["Our DFT code, r²SCAN single point with density of states (12 atoms, 8×8×8 k-mesh, 15×15×15 k-mesh for the density of states): 53 s on 16 vCPUs (AMD EPYC)."]}}